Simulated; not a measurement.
{"material": "amorphous SiO₂/largely crystalline HfO₂ with an oxide layer of Ge, at 10.9×10¹⁴ cations/cm²", "family": "thinner and thicker dipole layers between amorphous silica and largely crystalline hafnia", "design": {"dopant": "Ge", "codopant": null, "share": 50, "cations": 12}, "added_cations_1e14_per_cm2": {"Ge": 10.88}, "method": "Learned potentials made this structure. NEP89 quenched the two films, and PET-MAD relaxed them, and then, with every mass set to 25 u, melted the middle of the stack at 5000 K, held it at 3200 K for 4.5 ps, cooled it to 1400 K in 9 ps and then to 100 K, and relaxed it. r²SCAN at 500 eV (PAW, Γ point, dipole correction) then relaxed it for up to 12 steps, towards 0.12 eV/Å. Atoms tagged 0 stayed where the potentials put them, and those tagged 2 moved as one body. The undoped stacks' and crystalline oxides' values were calculated beforehand in the DFT code, with the same PAW files. A threshold shift is the vacuum step of a blank, which is the same stack with a layer of HfO₂, less this stack's. The blank's layer has as many cations as this one. What HSE06 adds to the blank is taken from a blank with eight. No cell was tested for whether bonds still join the silica to the hafnia.", "check_against_measurements": "At this dose the method failed its check. With La, Al and Y, mean shifts from the blank were 0.37 V off, where predicting no shift gives 0.29, though the three came out in the measured order. From the stack with no layer, which wasn't the check's zero, they were 0.20 V off. The measured values were interpolated or scaled from other doses, and the other elements and quantities are unchecked at this one. No measured shift was compared for Ge.", "limits": "There is no silicon channel, gate metal or fixed charge, and the layer was put at the interface by hand. The potentials have no explicit long-range electrostatics. PET-MAD's energies favour large dipoles more than r²SCAN's do, so it probably exaggerates differences between layers. The slab's free faces can set its gap. The melt's height is fixed by an assumed volume for each oxide, which the added thickness mostly repeats.", "note": "This is one small glass. Its step scatters from glass to glass by 0.6 to 1.2 V, depending on the layer, so only the mean of many is a prediction. A state's shares are as the DFT code divides it among the atoms, and another division would give other shares.", "zero_of_the_shifts": "The blank only adds HfO₂ to HfO₂, which should shift nothing, yet its vacuum step lies 0.41 ± 0.05 V from that of the stack with no layer, for an unknown cause. So the zero of these shifts is unsure by about that much, and those from the blank were mostly more negative than the measured ones. This layer's mean shift is negative from the blank and positive from the stack with no layer, so the calculation doesn't show which way it moves a threshold.", "threshold_shift_of_all_cells_V": {"mean": -0.323, "standard_error": 0.074, "cells": 127, "mean_from_the_stack_with_no_layer": 0.088}, "r2SCAN": {"vacuum_step_hafnia_less_silica_eV": -1.596, "slab_gap_eV": 3.809, "highest_filled_state_shares": {"Si": 0.0, "O": 0.95, "Hf": 0.02, "Ge": 0.02}, "lowest_empty_state_shares": {"Si": 0.02, "O": 0.58, "Hf": 0.09, "Ge": 0.31}, "threshold_shift_V": -0.317, "largest_force_left_eV_per_angstrom": 0.078, "dopants": {"Ge": {"effective_coordination_number": 4.12, "oxygen_bond_angstrom": 1.768, "share_of_its_oxygens_on_Si": 0.32, "share_of_its_oxygens_on_Hf": 0.53}}, "Si_O_Si_bridges": 42, "oxygens_on_one_Si": 12, "O_O_bonds": 0}, "structure_from_the_learned_potentials": {"cell_angstrom": [10.5, 10.5, 31.0], "elements": "Si O Si O O O O O O Si O O O O Si Si O Si O Si O O O O Si O Si Si O O Si O O Si Si Si O O O Si O Si O O O Si Si Si Si O O O O O O O O O O O Si Si O O Si O O Si O O O O O O O Hf Hf O O Hf O O O Hf O O Hf O Hf O O Hf O Hf O O Hf Hf O O Hf O O Hf O O O O Hf Hf Hf O O O O O Hf O Hf O O O O O O O O Hf Hf O O O Hf Hf Hf O O O O O O Hf Hf O O Ge Ge O O Ge O Ge O O O O O Ge Ge Ge O O O O Ge O Ge Ge O O O O Ge O O O Ge O O O", "tags": "000101000011010100011110011110011111011001010010000110010001110111100011112121111121212121212111112212112121222211122122222112111221221212221222111111111111111111111111111111111111", "positions_angstrom": [[9.522, 5.212, 6.721], [1.116, 10.161, 7.932], [8.882, 2.516, 6.714], [4.637, 0.122, 11.803], [2.77, 6.05, 5.889], [0.3, 5.575, 12.112], [8.828, 3.955, 5.937], [6.67, 3.954, 9.287], [2.35, 8.626, 6.007], [1.227, 9.735, 6.342], [9.99, 1.401, 16.382], [8.732, 7.407, 15.381], [7.623, 1.512, 6.447], [3.906, 7.942, 10.512], [9.323, 7.994, 6.661], [3.475, 4.506, 9.44], [2.025, 3.406, 5.626], [4.542, 7.228, 9.172], [2.175, 1.933, 7.677], [3.05, 0.288, 11.629], [8.718, 1.466, 10.65], [0.405, 1.609, 9.48], [2.544, 1.353, 12.796], [5.944, 7.46, 8.353], [6.15, 8.318, 6.973], [6.909, 8.546, 13.698], [9.976, 10.379, 15.707], [10.188, 8.043, 9.762], [2.702, 0.6, 10.05], [8.635, 5.38, 8.089], [1.447, 2.0, 6.22], [7.019, 10.065, 10.808], [6.151, 2.116, 11.153], [7.062, 10.039, 14.326], [1.387, 4.413, 11.814], [10.287, 1.773, 10.939], [1.71, 0.561, 5.499], [4.214, 3.113, 9.768], [6.429, 5.831, 14.759], [3.375, 7.465, 6.457], [9.518, 6.581, 5.879], [6.163, 0.609, 11.728], [7.717, 8.217, 6.553], [4.565, 5.677, 9.624], [3.365, 7.484, 8.082], [2.111, 4.739, 6.602], [2.5, 7.92, 11.387], [8.258, 4.146, 9.064], [6.875, 0.624, 7.614], [3.033, 4.495, 7.898], [9.944, 7.774, 8.167], [3.785, 5.889, 14.998], [0.543, 3.066, 11.542], [5.924, 9.937, 7.066], [8.842, 2.826, 8.312], [9.687, 9.529, 10.171], [4.935, 7.755, 6.002], [0.576, 4.932, 7.101], [10.242, 9.147, 5.973], [1.192, 7.739, 10.371], [8.39, 10.475, 10.042], [5.763, 2.688, 9.7], [5.98, 1.523, 8.606], [9.08, 7.129, 10.506], [2.525, 5.88, 13.975], [8.868, 4.354, 10.548], [8.117, 5.982, 12.862], [1.67, 0.915, 8.829], [10.326, 1.927, 6.342], [8.086, 10.448, 8.459], [2.24, 4.71, 10.466], [2.607, 6.957, 12.719], [1.538, 2.402, 17.953], [4.94, 8.804, 21.755], [1.425, 4.591, 25.496], [9.986, 2.831, 21.463], [8.43, 6.036, 23.966], [6.003, 8.354, 19.688], [10.14, 1.645, 19.898], [8.664, 0.157, 19.761], [8.377, 4.165, 18.123], [1.607, 0.856, 21.694], [6.674, 2.2, 23.49], [8.638, 5.501, 19.604], [1.419, 2.147, 25.434], [4.931, 3.579, 21.711], [3.174, 3.443, 25.073], [1.738, 6.14, 21.828], [6.675, 3.45, 25.077], [5.502, 4.712, 17.181], [4.928, 9.841, 25.493], [3.172, 2.438, 21.335], [10.172, 7.443, 23.476], [3.184, 7.587, 21.419], [4.814, 1.045, 21.8], [1.005, 8.601, 21.713], [6.752, 3.127, 17.548], [4.88, 10.128, 20.217], [6.678, 10.17, 23.68], [8.431, 9.848, 25.491], [6.637, 2.337, 21.281], [3.178, 4.914, 23.681], [8.235, 3.763, 21.137], [6.649, 7.511, 21.411], [10.175, 10.169, 23.669], [1.418, 3.521, 21.529], [3.173, 2.193, 23.485], [10.294, 6.679, 20.128], [4.928, 0.784, 23.971], [10.178, 8.697, 25.059], [1.426, 0.781, 23.958], [10.167, 2.197, 23.479], [0.023, 9.764, 19.513], [3.537, 1.223, 19.567], [8.496, 6.442, 21.859], [8.426, 2.155, 25.442], [4.928, 6.032, 23.97], [6.08, 3.264, 19.484], [3.18, 8.695, 25.063], [6.688, 7.448, 23.484], [3.182, 7.441, 23.48], [3.18, 10.166, 23.672], [4.922, 4.593, 25.501], [3.411, 6.374, 19.836], [2.9, 9.265, 20.162], [1.428, 7.4, 25.429], [4.922, 6.273, 21.859], [1.648, 5.149, 19.996], [9.991, 2.716, 18.191], [8.438, 7.404, 25.441], [6.677, 4.92, 23.687], [4.863, 1.969, 17.203], [8.426, 0.788, 23.964], [1.427, 6.027, 23.962], [4.916, 4.917, 20.197], [4.921, 2.15, 25.447], [8.494, 8.821, 21.085], [4.933, 7.401, 25.439], [8.428, 4.598, 25.498], [10.177, 4.914, 23.677], [6.71, 5.894, 20.126], [6.683, 8.698, 25.069], [10.174, 3.444, 25.069], [1.429, 9.841, 25.484], [3.217, 3.821, 19.808], [9.889, 7.712, 21.53], [6.493, 8.252, 18.013], [8.516, 10.289, 14.985], [2.329, 4.455, 13.152], [3.063, 1.688, 17.929], [10.336, 4.169, 19.65], [9.46, 2.821, 15.345], [2.357, 9.392, 12.023], [3.064, 0.317, 16.755], [10.373, 3.983, 16.362], [0.108, 0.603, 12.013], [8.502, 1.2, 21.756], [9.083, 7.884, 17.058], [0.912, 1.152, 13.44], [4.824, 0.224, 16.66], [8.208, 1.621, 18.31], [10.28, 9.18, 16.707], [5.407, 7.554, 16.79], [10.412, 2.571, 13.927], [7.571, 6.985, 14.179], [6.668, 0.575, 20.159], [5.233, 5.971, 16.007], [1.322, 9.965, 20.618], [7.97, 9.287, 17.801], [10.195, 6.58, 17.481], [5.314, 9.824, 18.05], [1.869, 5.245, 17.906], [9.186, 5.762, 11.534], [5.804, 10.3, 15.336], [7.781, 2.944, 15.69], [7.833, 6.92, 18.103], [0.798, 5.552, 16.609], [1.244, 6.079, 14.995], [6.868, 0.641, 13.174], [0.709, 10.43, 14.645]]}, "structure_after_r2SCAN": {"cell_angstrom": [10.5, 10.5, 31.0], "elements": "Si O Si O O O O O O Si O O O O Si Si O Si O Si O O O O Si O Si Si O O Si O O Si Si Si O O O Si O Si O O O Si Si Si Si O O O O O O O O O O O Si Si O O Si O O Si O O O O O O O Hf Hf O O Hf O O O Hf O O Hf O Hf O O Hf O Hf O O Hf Hf O O Hf O O Hf O O O O Hf Hf Hf O O O O O Hf O Hf O O O O O O O O Hf Hf O O O Hf Hf Hf O O O O O O Hf Hf O O Ge Ge O O Ge O Ge O O O O O Ge Ge Ge O O O O Ge O Ge Ge O O O O Ge O O O Ge O O O", "tags": "000101000011010100011110011110011111011001010010000110010001110111100011112121111121212121212111112212112121222211122122222112111221221212221222111111111111111111111111111111111111", "positions_angstrom": [[9.522, 5.212, 6.721], [1.116, 10.161, 7.932], [8.882, 2.516, 6.714], [4.65, 0.085, 11.751], [2.77, 6.05, 5.889], [0.348, 5.535, 12.105], [8.828, 3.955, 5.937], [6.67, 3.954, 9.287], [2.35, 8.626, 6.007], [1.227, 9.735, 6.342], [10.03, 1.211, 16.308], [8.789, 7.234, 15.344], [7.623, 1.512, 6.447], [3.925, 7.937, 10.515], [9.323, 7.994, 6.661], [3.491, 4.494, 9.429], [2.025, 3.406, 5.626], [4.542, 7.228, 9.172], [2.175, 1.933, 7.677], [3.066, 0.247, 11.608], [8.726, 1.434, 10.662], [0.4, 1.614, 9.46], [2.573, 1.306, 12.778], [5.944, 7.46, 8.353], [6.15, 8.318, 6.973], [6.949, 8.392, 13.655], [10.035, 10.197, 15.619], [10.21, 8.023, 9.759], [2.701, 0.576, 10.04], [8.635, 5.38, 8.089], [1.447, 2.0, 6.22], [7.02, 10.031, 10.776], [6.172, 2.086, 11.157], [7.113, 9.888, 14.271], [1.418, 4.365, 11.783], [10.296, 1.748, 10.926], [1.71, 0.561, 5.499], [4.229, 3.108, 9.775], [6.517, 5.621, 14.724], [3.375, 7.465, 6.457], [9.518, 6.581, 5.879], [6.176, 0.567, 11.709], [7.717, 8.217, 6.553], [4.565, 5.676, 9.618], [3.365, 7.484, 8.082], [2.111, 4.739, 6.602], [2.519, 7.884, 11.389], [8.258, 4.146, 9.064], [6.875, 0.624, 7.614], [3.033, 4.495, 7.898], [9.944, 7.774, 8.167], [3.865, 5.75, 14.934], [0.553, 3.033, 11.536], [5.924, 9.937, 7.066], [8.842, 2.826, 8.312], [9.688, 9.497, 10.169], [4.935, 7.755, 6.002], [0.576, 4.932, 7.101], [10.242, 9.147, 5.973], [1.217, 7.719, 10.362], [8.4, 10.45, 10.036], [5.778, 2.679, 9.71], [5.98, 1.523, 8.606], [9.124, 7.084, 10.498], [2.59, 5.781, 13.934], [8.899, 4.315, 10.532], [8.163, 5.885, 12.825], [1.67, 0.915, 8.829], [10.326, 1.927, 6.342], [8.086, 10.448, 8.459], [2.236, 4.686, 10.427], [2.647, 6.901, 12.708], [1.575, 2.136, 17.897], [4.99, 8.444, 21.683], [1.482, 4.204, 25.413], [10.042, 2.464, 21.388], [8.488, 5.65, 23.883], [6.06, 8.044, 19.618], [10.198, 1.312, 19.791], [8.709, -0.162, 19.66], [8.419, 3.9, 18.062], [1.65, 0.487, 21.62], [6.731, 1.814, 23.407], [8.7, 5.23, 19.534], [1.476, 1.761, 25.35], [4.991, 3.22, 21.637], [3.231, 3.057, 24.99], [1.794, 5.771, 21.745], [6.732, 3.064, 24.994], [5.553, 4.467, 17.115], [4.986, 9.455, 25.41], [3.238, 2.081, 21.262], [10.229, 7.056, 23.392], [3.239, 7.23, 21.342], [4.853, 0.677, 21.728], [1.055, 8.254, 21.654], [6.798, 2.862, 17.483], [4.927, 9.792, 20.15], [6.736, 9.784, 23.596], [8.488, 9.462, 25.408], [6.701, 1.999, 21.206], [3.236, 4.528, 23.598], [8.283, 3.391, 21.086], [6.698, 7.179, 21.331], [10.232, 9.783, 23.586], [1.481, 3.144, 21.433], [3.23, 1.807, 23.402], [10.365, 6.366, 20.057], [4.986, 0.398, 23.888], [10.235, 8.31, 24.976], [1.483, 0.395, 23.875], [10.224, 1.81, 23.396], [0.056, 9.406, 19.451], [3.562, 0.877, 19.503], [8.552, 6.075, 21.768], [8.484, 1.768, 25.359], [4.986, 5.646, 23.886], [6.15, 2.951, 19.417], [3.237, 8.309, 24.98], [6.746, 7.062, 23.401], [3.239, 7.055, 23.397], [3.237, 9.78, 23.589], [4.98, 4.207, 25.418], [3.474, 6.028, 19.767], [2.951, 8.912, 20.103], [1.485, 7.014, 25.345], [4.982, 5.911, 21.785], [1.714, 4.779, 19.922], [10.022, 2.443, 18.133], [8.495, 7.018, 25.358], [6.734, 4.534, 23.604], [4.893, 1.716, 17.18], [8.483, 0.402, 23.881], [1.484, 5.641, 23.879], [4.982, 4.577, 20.131], [4.978, 1.764, 25.363], [8.541, 8.47, 21.028], [4.99, 7.014, 25.356], [8.485, 4.212, 25.414], [10.234, 4.528, 23.594], [6.762, 5.583, 20.028], [6.74, 8.312, 24.986], [10.231, 3.058, 24.986], [1.486, 9.455, 25.4], [3.295, 3.464, 19.72], [9.943, 7.369, 21.466], [6.579, 7.999, 17.954], [8.588, 10.127, 14.878], [2.397, 4.378, 13.087], [3.101, 1.422, 17.883], [10.366, 3.859, 19.617], [9.489, 2.648, 15.3], [2.379, 9.355, 12.029], [3.11, 0.057, 16.699], [10.402, 3.798, 16.311], [0.154, 0.547, 11.95], [8.582, 0.837, 21.672], [9.182, 7.681, 17.016], [0.948, 1.039, 13.396], [4.865, -0.026, 16.629], [8.241, 1.353, 18.246], [10.339, 9.002, 16.618], [5.501, 7.321, 16.721], [10.447, 2.438, 13.887], [7.604, 6.839, 14.161], [6.722, 0.244, 20.106], [5.304, 5.742, 15.953], [1.369, 9.604, 20.537], [8.048, 9.058, 17.775], [10.31, 6.395, 17.429], [5.38, 9.56, 18.0], [1.919, 4.933, 17.84], [9.24, 5.714, 11.513], [5.916, 10.114, 15.345], [7.81, 2.726, 15.624], [7.931, 6.689, 18.05], [0.87, 5.337, 16.555], [1.318, 5.928, 14.966], [6.864, 0.524, 13.16], [0.763, 10.274, 14.554]]}, "run_times": ["melt and quench of 2 cells with the learned potential PET-MAD, 64 runs (180 atoms): 3,212 to 9,440 s each on 4 vCPUs (AMD EPYC, Intel Xeon).", "r²SCAN relaxation, 128 runs (180 atoms): 86 to 940 s each on 16 vCPUs (AMD EPYC, Intel Xeon).", "HSE06 single point, 4 runs (180 atoms): 495 to 1,134 s each on 16 vCPUs (AMD EPYC)."]}